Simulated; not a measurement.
{"formula": "AgCd2AlO4", "space_group": "I-42m", "property": "point defect", "of": {"defect": "Li on Cd's site"}, "method": {"name": "HSE06 supercell at one k-point, with the atoms held where r²SCAN left them after a search in PBEsol, and corrected for its size", "program": "VASP 6.6.1, with our DFT code for the band gap and the permittivities, and pydefect 0.10.1 for the correction", "known_error": "Only two deep acceptors' levels were checked, which were 0.06 and 0.13 eV deeper than measured; it binds localised holes less deeply than our study in r²SCAN, by up to 2 eV in the widest gaps."}, "notes": ["Charges from +1 to −1 were calculated, in a supercell of 64 atoms whose images lie 10.2 Å apart. There, at one mean-value k-point, away from Γ, VASP relaxed nine defect structures with PBEsol, and then, with r²SCAN, the best at each charge that the defect held. A relaxation stops, often at its first step in the second functional, once it is predicted to gain under 4 meV more in the first or 8 meV in the second, and that gain is counted. One that runs out of steps may have up to 50 meV left. The size correction (after Kumagai and Oba) uses a static permittivity of 9.7 to 19.1 by axis.", "Only the nearest neighbours are listed, so longer bonds may be left out.", "The remaining notes are on the crystal's structure and ground state.", "r²SCAN puts Cu's and Ag's filled d levels too high, so such a compound's gap is typically 0.8 to 1.5 eV too narrow, and can close."], "caution": "Some of these results are doubtful; see the notes after them.", "structure": {"cell": {"a": 5.116, "c": 8.756}, "sites": [["Ag", "2a", 0, 0, 0], ["Cd", "4d", 0, 0.5, 0.25], ["Al", "2b", 0, 0, 0.5], ["O", "8i", 0.2011, 0.2011, 0.3854]], "relaxed_in": "r²SCAN", "starting_structure": "a calculated one from the Alexandria database"}, "values": {"host_band_gap_eV": 1.36, "stable_charges": [0, -1], "further_charges_may_be_stable": true, "transition_levels": [{"charges": "0/-1", "above_valence_band_eV": null, "below_conduction_band_eV": null}]}, "ground_state": {"method": "r²SCAN", "program": "our DFT code", "energy_above_hull_meV_per_atom": 93, "magnetic_order": "none"}, "notes_on_the_results": {"notes": ["VASP then ran HSE06 on two of the defect's structures and on the perfect cell, with the atoms held. Those are the states that were stable in r²SCAN or might become so, and the hybrid hasn't tested any other charge. The valence-band top is the perfect cell's highest level, moved by r²SCAN's step from its k-point to the true top, and the gap of 1.4 eV is HSE06's by our DFT code.", "As the Fermi level rises through the gap, the defect's charge goes from 0 to −1. (0/−1) isn't settled: at a charge of 0, the study in r²SCAN, with self-interaction taken out, traps its hole, and the hybrid binds it less than that study does, and by under 0.6 eV if at all, on a structure from that study. It isn't known whether the defect can turn positive.", "Counting from the valence-band top, the study from r²SCAN's energies, in the same gap, has (0/−1) at 0.87 eV. That study's energy at a charge of 0 isn't plain r²SCAN's, whose self-interaction tends to spread a carrier. The trapped hole's energy is taken from its orbital, as calculated in the same structure without that carrier.", "At a charge of −1, it has 4 O at 2.05 Å, where Cd had 4 O at 2.19 Å.", "With self-interaction taken out, the study in r²SCAN traps a hole 0.87 eV from the valence-band top, at a charge of 0. Methods can differ by half an eV or more on such a carrier, even on one structure.", "These further numbers aren't settled. A state at a charge of 0 isn't counted, since a carrier is bound less than in r²SCAN with its self-interaction taken out. If it is counted, then by HSE06's own states, at 0 and −1, (0/−1) lies 0.49 eV above the valence-band top.", "No starting structure put a second hole into the first one's distortion, so a state with two may lie lower than any here, which would deepen its level or add one."]}, "run_times": {"this_property": ["Our DFT code, r²SCAN single point (8 atoms, 75 k-points): 6 s on 4 vCPUs (AMD EPYC).", "Our DFT code, HSE06 single point with band energies (8 atoms, 147 k-points, bands at 2 k-points): 8.9 min on 16 vCPUs (AMD EPYC).", "Our DFT code, r²SCAN single point with band energies (8 atoms, 6×6×6 k-mesh, bands at 4 k-points): 7 s on 4 vCPUs (AMD EPYC).", "Our DFT code, r²SCAN DFPT Γ-point phonons, permittivity and Born charges with their ground state (8 atoms, 300 k-points, 9×9×9 k-mesh for the density and further k-points of its own for the field's response): 67 s on 16 vCPUs (AMD EPYC).", "Our DFT code, r²SCAN DFPT Γ-point phonons with their ground state (8 atoms, 12×12×12 k-mesh): 79 s on 16 vCPUs (AMD EPYC).", "pydefect, finite-size charge corrections, 15 runs: 2 to 3 s each on 4 vCPUs (AMD EPYC), summing to 31 s.", "Its runs, timed or not, include those on the perfect crystal, and the semilocal search for the defect's structures."]}}